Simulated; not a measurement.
{"formula": "CoS2", "space_group": "Pa-3", "property": "relaxed structure and ground state", "method": {"name": "LDA", "program": "dft", "in_general": "The crystal is relaxed with density functional theory in a plane-wave PAW code, using LDA, the local density approximation, with spin. DFT starts from a learned potential's guess (PET-MAD or PET-OMat) where that lies near the starting structure, and from the starting structure too where the guess goes far. A few collinear magnetic orders are tried wherever a moment survives, and the relaxation keeps the starting symmetry unless such an order lowers it. All this is at 0 K, for perfectly ordered crystals, without zero-point energy, spin–orbit coupling, a Hubbard U or long-range dispersion forces.", "caveats": ["Its PAW files were made for PBE, and in tests two programs' LDA formation energies typically differed by 0.01 eV per atom, and by 0.02 in oxides."]}, "values": {"volume_Å3_per_atom": 12.69, "density_g_per_cm3": 5.37, "formation_energy_eV_per_atom": -0.602, "band_gap_eV": 0.0, "magnetic_order": "none"}, "structure": {"cell": {"a": 5.34}, "sites": [["Co", "4a", 0, 0, 0], ["S", "8c", 0.3789, 0.3789, 0.3789]], "relaxed_in": "LDA", "starting_structure": "a measured one from the Crystallography Open Database", "before_relaxation": {"space_group": "Pa-3", "cell": {"a": 5.538}, "sites": [["Co", "4a", 0, 0, 0], ["S", "8c", 0.3899, 0.3899, 0.3899]]}}, "measured": ["Measured at an unlisted temperature: a = 5.538 Å (Nowack et al., Acta Crystallographica B, 1991; COD 9007682). The relaxed volume is 10.3% smaller. In the measured cell, the relaxed fractional coordinates put every atom within 0.11 Å of its measured place. One S atom's nearest S in the measured crystal lies at 2.11 Å, and in the relaxed one those two lie 2.24 Å apart. Either the calculation or the measurement may be at fault, since published coordinates are often much less sure than the cell."], "notes_on_the_results": {"notes": ["Relaxed CoS₂: space group Pa-3, 12 atoms in the primitive cell, 12.69 Å³ per atom, 5.37 g/cm³", "Neighbours: Co has 6 S at 2.22 Å [CoS₆ octahedron, angles 85 to 95°]. S has 3 Co at 2.22 Å and 1 S at 2.24 Å. The shortest Co–Co distance is 3.78 Å.", "Formation energy: −0.602 eV per atom, from ferromagnetic hcp Co (space group P6_3/mmc) and orthorhombic S₈ (space group Fddd).", "Magnetism: no moments. No lower state came from starting with parallel or opposed spins. The first, coarse run had moments, which died in the relaxation.", "Band gap (LDA): none, so it is a metal. The density of states at the Fermi level, averaged over about 0.1 eV, is 0.88 per eV per atom."]}, "run_times": {"this_calculation": ["LDA single point, 10 runs (12 atoms): from 3 s (250 k-points, light settings) to 69 s (250 k-points, spin-polarised, light settings) on 4 vCPUs (Intel Xeon), summing to 3.1 min.", "LDA single point, 7 runs (spin-polarised, light settings): from 9 s (24 atoms, 5×5×5 k-mesh) to 74 s (24 atoms, 128 k-points) on 16 vCPUs (AMD EPYC), summing to 3.4 min.", "LDA relaxation, 4 runs (12 atoms, 250 k-points, spin-polarised): from 32 s (7 steps) to 97 s (6 steps) on 16 vCPUs, summing to 4.6 min.", "LDA single point with band energies (12 atoms, 432 k-points, bands at 98 k-points): 21 s on 4 vCPUs (Intel Xeon).", "Together these used 2.4 vCPU-hours."]}}